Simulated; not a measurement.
{"formula": "C13H23ClO", "space_group": "P2_1", "property": "refractive index and optical absorption", "method": {"name": "r²SCAN+rVV10 by independent particles, moved to HSE06's gap, without excitons, local fields, phonons or spin–orbit coupling", "program": "dft", "known_error": "In our tests on three crystals of molecules or rare-gas atoms the refractive index was 6 to 9% too high, partly because their relaxed cells are denser than the measured ones."}, "notes": ["The onsets rest on HSE06's gap, which is too narrow in such crystals, and leave out excitons, which lower a real edge and so take back much of that error, or reverse it. In our two tests, that gap lay 0.3 and 0.4 eV above the measured edge of absorption.", "Coordinates of k are in the reciprocal axes of the conventional cell.", "The remaining notes are on the crystal's structure and ground state.", "In a crystal of molecules, the gap in r²SCAN+rVV10 was typically 35 to 45% narrower than by G₀W₀ in our tests."], "caution": "Some of these results are doubtful; see the notes after them.", "values": {"refractive_index_at_long_wavelengths": 1.62, "electronic_permittivity": 2.61, "refractive_index_at_589_nm": 1.63, "refractive_index_at_589_nm_by_polarisation": {"at 19° from c": 1.62, "along b": 1.62, "at 14° from a": 1.66}, "birefringence_at_long_wavelengths": 0.036, "birefringence_at_589_nm": 0.038, "abbe_number": 67, "onset_of_direct_absorption_at_1_per_μm_eV": 6.83, "onset_above_band_gap_eV": 0.58, "onset_of_direct_absorption_at_10_per_μm_eV": 8.34, "direct_absorption_at_589_nm_per_μm": 0, "efficiency_of_an_ideal_solar_cell_0.5_μm_thick_by_direct_absorption_percent": 0.0}, "structure": {"cell": {"a": 6.402, "b": 7.895, "c": 11.916, "beta": 95.03}, "sites": [["C", "2a", 0.0305, -0.0004, 0.1793], ["C", "2a", 0.0354, 0.8836, 0.2819], ["C", "2a", 0.0492, 0.9887, 0.3898], ["C", "2a", 0.155, 0.2674, 0.7256], ["C", "2a", 0.1934, 0.2359, 0.0794], ["C", "2a", 0.2153, 0.1237, 0.1844], ["C", "2a", 0.2163, 0.2308, 0.2925], ["C", "2a", 0.2319, 0.1133, 0.3949], ["C", "2a", 0.3245, 0.5, 0.3945], ["C", "2a", 0.3425, 0.3846, 0.0807], ["C", "2a", 0.3518, 0.4818, 0.1905], ["C", "2a", 0.3768, 0.3785, 0.3006], ["C", "2a", 0.3968, 0.8184, 0.6716], ["H", "2a", 0.0333, 0.9233, 0.1024], ["H", "2a", 0.0356, 0.2914, 0.0736], ["H", "2a", 0.0982, 0.5584, 0.6061], ["H", "2a", 0.0644, 0.9042, 0.4631], ["H", "2a", 0.0605, 0.291, 0.2875], ["H", "2a", 0.1171, 0.571, 0.8281], ["H", "2a", 0.1526, 0.1847, 0.6519], ["H", "2a", 0.1609, 0.1864, 0.8004], ["H", "2a", 0.1781, 0.8068, 0.2832], ["H", "2a", 0.1612, 0.5418, 0.3831], ["H", "2a", 0.2035, 0.1586, 0.0038], ["H", "2a", 0.1998, 0.5475, 0.1876], ["H", "2a", 0.2354, 0.1877, 0.4724], ["H", "2a", 0.3002, 0.3415, 0.7296], ["H", "2a", 0.2986, 0.4696, 0.0106], ["H", "2a", 0.2896, 0.926, 0.6728], ["H", "2a", 0.3508, 0.7231, 0.7304], ["H", "2a", 0.3505, 0.4409, 0.4773], ["H", "2a", 0.3793, 0.0431, 0.3976], ["H", "2a", 0.3787, 0.7641, 0.5869], ["H", "2a", 0.4036, 0.9601, 0.1227], ["H", "2a", 0.425, 0.6122, 0.395], ["H", "2a", 0.471, 0.5812, 0.1916], ["O", "2a", 0.4079, 0.0301, 0.1897], ["Cl", "2a", 0.3936, 0.8166, 0.9534]], "relaxed_in": "r²SCAN+rVV10", "starting_structure": "a measured one from the Crystallography Open Database"}, "ground_state": {"method": "r²SCAN+rVV10", "program": "dft", "energy_above_hull_meV_per_atom": 74, "magnetic_order": "none"}, "notes_on_the_results": {"notes": ["Every transition is moved up by 1.25 eV, which makes the least direct gap 6.26 eV, as in HSE06. That is also its band gap.", "The transition across r²SCAN+rVV10's least direct gap, at a point near k = (0.04, 0.01, 0.04), is weak: its Kane energy 2|p|²/m is 0.02 eV, as a mean over polarisations. That is summed over the 2 transitions within about 0.03 eV of the lowest. The first transition at that point whose mean Kane energy is 1 eV or more lies 2.14 eV higher.", "Direct absorption that is under 1 per μm, but can still matter in a thick piece, begins at the least direct gap of 6.26 eV.", "Some polarisation reaches 1 per μm at 6.30 eV, but from 6.37 to 6.77 eV none does, and only at 6.91 eV do they all. The first polarisation lies at 9° from a and the last nearly perpendicular to the bc plane, 23° apart. In between, the strongest absorption falls back to 0.41 per μm, at 6.48 eV.", "A weaker band lies below the main absorption, and the onset at 1 per μm may be either's.", "The remaining notes are on the crystal's structure and ground state.", "Its volume ends 6% smaller than in the measured structure from which it began. The calculation leaves out thermal and zero-point expansion."]}, "run_times": {"this_property": ["HSE06 single point with band energies (76 atoms, 12 k-points, bands at 7 k-points): 46 s on 16 vCPUs (AMD EPYC).", "r²SCAN+rVV10 single point with independent-particle optics (76 atoms, 30 k-points, 249 bands, k·p interpolation between the k-points): 46 s on 16 vCPUs (AMD EPYC).", "r²SCAN+rVV10 single point with independent-particle optics (76 atoms, 30 k-points, 1 k-point for the optics, 114 empty bands): 36 s on 16 vCPUs (Intel Xeon).", "Together these used 34 vCPU-minutes."]}}